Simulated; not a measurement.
{"formula": "EuYTl2", "space_group": "P4/mmm", "property": "optical response and colour of a metal", "method": {"name": "r²SCAN", "program": "dft", "known_error": "In our tests on 21 metals, its reflectance near 633 nm missed the measured one by 4 percentage points in the median, but by 19 to 28 in copper, TiN and AuAl₂, and in an earlier test by 38 in VN."}, "notes": ["The spectrum is that of independent particles, without local fields or spin–orbit coupling. The free electrons' damping isn't calculated, but taken as 0.1 eV. The transitions between bands are smeared by 0.1 eV, and their lifetimes, which would smooth peaks and dips, are left out.", "A reflectance is a flat surface's at normal incidence, and the colour is that of its mirror reflection in daylight. They and ε are means over polarisations. The film is free-standing and has that mean ε, and the sunlight is AM1.5G. The sphere is far smaller than the wavelength, and a value for a range is a mean over photon energy.", "These are the figures of the magnetic order that is given, and can change much with that order. The plasma energy and colour can be far off if the moments are false. r²SCAN misplaces the f levels of Eu, so the transitions from or to them are unreliable.", "The lowest plasmon is taken as the first energy at which ε₁ rises through zero with an ε₂ under 2, or under 5 if that zero is sharp. The strongest peak of energy loss can lie far higher. Over 8 eV ε₁ often grazes zero, so the plasmon can be many eV wide, and another zero could have counted. Its energy hasn't been tested against measurement.", "The remaining notes are on the crystal's structure and ground state.", "r²SCAN puts Eu's filled 4f levels too high, which narrows the gap of a compound of divalent Eu or closes it, and its volume can be 5% too small.", "r²SCAN can choose the wrong magnetic order in a metal."], "caution": "The crystal's structure or ground state is in some doubt; see the notes after the results.", "structure": {"cell": {"a": 3.87, "c": 7.733}, "sites": [["Eu", "1a", 0, 0, 0], ["Y", "1b", 0, 0, 0.5], ["Tl", "2h", 0.5, 0.5, 0.2671]], "relaxed_in": "r²SCAN", "starting_structure": "a calculated one from the Alexandria database"}, "values": {"unscreened_plasma_energy_of_free_electrons_eV": 4.27, "least_unscreened_plasma_energy_over_polarisations_eV": 3.8, "polarisation_of_plasmon_and_onset": "across c", "lowest_plasmon_eV": 10.65, "interband_onset_eV": null, "reflectance_percent": {"450 nm": 59, "550 nm": 63, "633 nm": 62, "650 nm": 61}, "permittivity_at_633_nm": {"ε1": -5.9, "ε2": 24}, "interband_ε2": {"0.5 eV": 31, "0.75 eV": 42, "1 eV": 31, "1.25 eV": 25, "1.5 eV": 25, "2 eV": 23, "3 eV": 8.7, "5 eV": 7.3}, "plasmonic_quality_−ε1/ε2_at_633_nm": 0.24, "colour_CIELAB": {"L*": 83, "a*": -2, "b*": 3, "C*": 3}, "sunlight_absorbed_by_an_opaque_piece_percent": 39, "daylight_through_a_10_nm_film_percent": 22, "width_of_hyperbolic_range_eV": 0.0, "absorption_of_a_small_sphere_in_water_um2_per_um3": {"400 to 700 nm": 19, "700 to 1350 nm": 5.3}, "mean_interband_ε2_from_800_to_2500_nm": 32}, "ground_state": {"method": "r²SCAN", "program": "dft", "energy_above_hull_meV_per_atom": 5, "magnetic_order": "ferromagnetic", "kind_of_order_is_decided_in_this_method": false}, "notes_on_the_results": {"notes": ["The free electrons' plasma energy is 4.27 eV (4.5 across c and 3.8 along c). The plasmon is given for light polarised across c, where the crystal conducts best. That polarisation's ε₁ first rises through zero at 1.27 eV, but with an ε₂ of 25 that is too damped to count as a plasmon. The lowest zero that is sharp, or has little loss, is the plasmon at 10.65 eV.", "Up to 8 eV, the mean ε₂ of the transitions between bands has local peaks of 43 at 0.8 eV and 7.4 at 5.1 eV. For light polarised across c, the ε₂ of the transitions between bands is already over 1 at 0.3 eV, the lowest energy that is looked at, so no onset is given. A clear window, in which it stays under 1 just above the plasmon, is looked for only where the plasmon lies under 5 eV.", "At 633 nm, depending on the polarisation, it reflects 63% across c and 59% along c, a contrast of 4 points.", "The absorption of a small sphere of it in water has no strong, clear peak between 0.5 and 5 eV, but rises to 67 μm² per μm³ by 5 eV. The sphere's plasmon needs ε₁ near −3.5 and a small ε₂.", "From 1.28 eV to 1.66 eV, ε₁ is negative for one polarisation and positive for another, and that is the widest of several such stretches. But to count as hyperbolic it has to be larger in size than ε₂ in both, and no such range is 0.05 eV wide. Within that stretch it comes nearest at 1.44 eV, where ε is 1.8 + 26i across c and −4.1 + 26i along c.", "The remaining notes are on the crystal's structure and ground state.", "Learned potentials relaxed some other structures of this formula and put them higher, and DFT didn't calculate them, so one may still be lower.", "The magnetic order is undecided, since the lowest states are too close to rank with confidence."]}, "run_times": {"this_property": ["r²SCAN single point with independent-particle optics (4 atoms, 1,728 k-points, 82 bands, k·p interpolation between the k-points, spin-polarised): 3.1 min on 4 vCPUs (Intel Xeon)."]}}